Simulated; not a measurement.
{"formula": "Ba2SnGe2", "space_group": "Cmmm", "property": "relaxed structure and formation energy", "method": {"name": "r²SCAN", "program": "dft", "known_error": "On alloys and other crystals with few anions or none in our tests, it missed measured formation enthalpies by 0.05 eV per atom and volumes by 1.5% on average. Its competing phases and elements may have used any of our builds. Put on one zero, their energies agreed within 0.13 meV per atom in nine of ten, but about one magnetic run in fifty ended in another state."}, "notes": ["A learned potential took the relaxation's first steps, and DFT finished it. No distortion of lower symmetry was looked for, except any that an order of spins or orbitals brings, so the crystal may be unstable against one.", "The values with spin–orbit coupling rest on a further run, with no atom moved. All the others leave it out.", "The hull is built from a list of measured and predicted phases of these elements, in the same method. Most of those were relaxed by a learned potential and then loosely by DFT, which in a few left the potential's cell as it was.", "The states at the Fermi level are averaged over about 0.1 eV.", "The formation energy is relative to bcc Ba, grey Sn and diamond Ge.", "r²SCAN puts grey tin, the reference for Sn, about 0.1 eV per atom too far below white tin, the metal (against the real difference in Mehl et al., arXiv:2010.07168). So a metal's formation energy can be about 0.1 eV too high for each Sn atom, as our fit to measured intermetallics also finds, with a wide scatter. That changes its energy above the hull only where elemental Sn is a competing phase."], "structure": {"cell": {"a": 4.146, "b": 15.271, "c": 4.989}, "sites": [["Ba", "4i", 0, 0.1255, 0], ["Sn", "2c", 0.5, 0, 0.5], ["Ge", "4j", 0, 0.2981, 0.5]], "relaxed_in": "r²SCAN", "before_relaxation": {"source": "a calculated one from the Alexandria database", "space_group": "Cmmm", "cell": {"a": 4.196, "b": 15.378, "c": 4.992}, "sites": [["Ba", "4i", 0, 0.1265, 0], ["Sn", "2c", 0.5, 0, 0.5], ["Ge", "4j", 0, 0.299, 0.5]]}}, "values": {"formation_energy_eV_per_atom": -0.648, "energy_above_hull_meV_per_atom": 69, "cohesive_energy_eV_per_atom": 3.67, "band_gap_eV": 0.0, "states_at_fermi_level_per_eV_per_atom": 0.35, "unenhanced_sommerfeld_coefficient_mJ_per_K2_per_mol_of_atoms": 0.82, "density_g_per_cm3": 5.66, "volume_Å3_per_atom": 31.59, "magnetic_order": "none", "formation_energy_with_spin_orbit_eV_per_atom": -0.65, "band_gap_with_spin_orbit_eV": 0.0, "states_at_fermi_level_with_spin_orbit_per_eV_per_atom": 0.35, "dimensions_of_bonding": 3, "is_polar": false, "nearest_neighbours_Å": {"Ge–Ge": 2.54, "Sn–Ge": 3.08, "Ba–Ge": 3.45}, "neighbours": {"Ba": "6 Ge (4 at 3.45 and 2 at 3.63 Å), 4 Sn at 3.77 Å and 3 Ba (1 at 3.83 and 2 at 4.15 Å)", "Sn": "2 Ge at 3.08 Å (180° apart) and 8 Ba at 3.77 Å", "Ge": "2 Ge at 2.54 Å (109° apart), 1 Sn at 3.08 Å and 6 Ba (4 at 3.45 and 2 at 3.63 Å)"}, "lowest_mixture_of_other_formulas": [{"formula": "BaGe2", "space_group": "Pnma", "share_of_atoms": 0.6, "formation_energy_eV_per_atom": -0.631, "structure_is_from": "the Materials Project"}, {"formula": "BaSn", "space_group": "Cmcm", "share_of_atoms": 0.4, "formation_energy_eV_per_atom": -0.846, "structure_is_from": "the Materials Project"}], "energy_above_that_mixture_meV_per_atom": 69}, "notes_on_the_results": {"notes": ["Another structure of this formula, one built by analogy with a form of Ca₂SnGe₂, in space group P4/mbm, lies 57 meV per atom above the crystal.", "No moments survive from a start with parallel spins."]}, "run_times": {"relaxation_and_ground_state": ["The learned potential PET-MAD, first guess at the structure, which DFT may not use (5 atoms): 10 s on 4 vCPUs (Intel Xeon).", "r²SCAN single point, 4 runs (5 atoms): from 7 s (216 k-points, light settings) to 12 s (576 k-points) on 4 vCPUs (AMD EPYC), summing to 38 s.", "r²SCAN relaxation (5 atoms, 240 k-points, 5 steps): 15 s on 4 vCPUs (AMD EPYC).", "r²SCAN relaxation (5 atoms, 576 k-points, 5 steps): 12 s on 16 vCPUs (AMD EPYC).", "r²SCAN single point with band energies (5 atoms, 288 k-points, bands at 284 k-points): 7 s on 16 vCPUs (AMD EPYC).", "r²SCAN single point with density of states (5 atoms, 144 k-points, 1,152-point k-mesh for the density of states): 15 s on 4 vCPUs (Intel Xeon).", "r²SCAN+SOC single point with density of states (5 atoms, 144 k-points, 1,152-point k-mesh for the density of states): 16 s on 16 vCPUs (AMD EPYC).", "Together these used 15 vCPU-minutes."]}}